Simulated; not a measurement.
{"formula": "Sr3Fe2TiO9", "space_group": "P4/mmm", "property": "relaxed structure and formation energy", "method": {"name": "r²SCAN+U (U = 2.5 eV on Fe and 1.4 eV on Ti)", "program": "dft", "known_error": "On oxides and halides with a U in our tests, it missed measured formation enthalpies by 0.03 eV per atom and volumes by 1% on average. Its competing phases and elements may have used any of our builds. Put on one zero, their energies agreed within 0.13 meV per atom in nine of ten, but about one magnetic run in fifty ended in another state."}, "notes": ["A learned potential took the relaxation's first steps, and DFT finished it. No distortion of lower symmetry was looked for, except any that an order of spins or orbitals brings, so the crystal may be unstable against one.", "The hull is built from a list of measured and predicted phases of these elements, in the same method. Most of those were relaxed by a learned potential and then loosely by DFT, which in a few left the potential's cell as it was.", "The energies of the metals with a U, and of O₂, F₂ and Cl₂, each have a shift that is fitted to measured formation enthalpies.", "The states at the Fermi level are averaged over about 0.1 eV.", "A label such as Sr1 counts that element's sites, in the structure's order.", "The formation energy is relative to fcc Sr (ferromagnetic in r²SCAN, unlike the real metal; the moments lower that metal by about 8 meV per Sr atom), Fe's fitted energy, Ti's fitted energy and O₂'s fitted energy.", "Our list of phases has no other structure of this formula, so none was compared.", "r²SCAN+U can choose the wrong magnetic order, or give one to a crystal that really has none."], "caution": "Some of these results are doubtful; see the notes after them.", "structure": {"cell": {"a": 3.875, "c": 11.594}, "sites": [["Sr", "1a", 0, 0, 0], ["Sr", "2g", 0, 0, 0.3294], ["Fe", "2h", 0.5, 0.5, 0.1655], ["Ti", "1d", 0.5, 0.5, 0.5], ["O", "1c", 0.5, 0.5, 0], ["O", "2e", 0, 0.5, 0.5], ["O", "2h", 0.5, 0.5, 0.3309], ["O", "4i", 0, 0.5, 0.1652]], "relaxed_in": "r²SCAN+U (U = 2.5 eV on Fe and 1.4 eV on Ti)", "before_relaxation": {"source": "a calculated one, made by putting other elements into a structure from the Materials Project or the Crystallography Open Database and relaxing it with the learned potential PET-OMat", "space_group": "P4/mmm", "cell": {"a": 3.923, "c": 11.727}, "sites": [["Sr", "1a", 0, 0, 0], ["Sr", "2g", 0, 0, 0.3296], ["Fe", "2h", 0.5, 0.5, 0.1658], ["Ti", "1d", 0.5, 0.5, 0.5], ["O", "1c", 0.5, 0.5, 0], ["O", "2e", 0, 0.5, 0.5], ["O", "2h", 0.5, 0.5, 0.3322], ["O", "4i", 0, 0.5, 0.1657]]}}, "values": {"formation_energy_eV_per_atom": -2.639, "energy_above_hull_meV_per_atom": 5, "band_gap_eV": 0.0, "states_at_fermi_level_per_eV_per_atom": 0.07, "unenhanced_sommerfeld_coefficient_mJ_per_K2_per_mol_of_atoms": 0.16, "density_g_per_cm3": 5.4, "volume_Å3_per_atom": 11.6, "magnetic_order": "ferromagnetic", "kind_of_order_is_decided_in_this_method": true, "net_moment_μB_per_formula_unit": 8.0, "dimensions_of_bonding": 3, "is_polar": false, "nearest_neighbours_Å": {"Fe–O": 1.92, "Ti–O": 1.94, "Sr–O": 2.72}, "neighbours": {"Sr1 and Sr2": "12 O at 2.72 to 2.77 Å [SrO₁₂ cuboctahedron]", "Fe": "6 O (2 at 1.92 and 4 at 1.94 Å) [FeO₆ octahedron]", "Ti": "6 O (4 at 1.94 and 2 at 1.96 Å) [TiO₆ octahedron]", "O1 and O4": "2 Fe at 1.92 to 1.94 Å (180° apart) and 4 Sr at 2.72 to 2.74 Å", "O2": "2 Ti at 1.94 Å (180° apart) and 4 Sr at 2.77 Å", "O3": "1 Fe at 1.92 Å, 1 Ti at 1.96 Å (Fe–O–Ti 180°) and 4 Sr at 2.74 Å"}, "shortest_distances_of_other_pairs_Å": {"Sr–Fe": 3.33, "Sr–Ti": 3.38, "Sr–Sr": 3.82, "Fe–Fe": 3.84, "Ti–Ti": 3.87, "Fe–Ti": 3.88}, "lowest_mixture_of_other_formulas": [{"formula": "SrFeO3", "space_group": "Pm-3m", "share_of_atoms": 0.667, "formation_energy_eV_per_atom": -2.236, "structure_is_from": "the Materials Project"}, {"formula": "SrTiO3", "space_group": "I4/mcm", "share_of_atoms": 0.333, "formation_energy_eV_per_atom": -3.459, "structure_is_from": "the Materials Project"}], "energy_above_that_mixture_meV_per_atom": 5}, "notes_on_the_results": {"notes": ["Through its 12 O, Sr1 shares faces with 6 Sr and 8 Fe, and corners with 12 Sr. Through its 12 O, Sr2 shares faces with 6 Sr, 4 Fe and 4 Ti, and corners with 12 Sr. Through its 6 O, Fe shares faces with 8 Sr, and corners with 5 Fe (Fe–O–Fe 180°) and 1 Ti. Through its 6 O, Ti shares faces with 8 Sr, and corners with 2 Fe and 4 Ti (Ti–O–Ti 180°).", "The Fe ions lie on a symmetry axis and, by a rough count from the net moment, may have their d level partly filled, and no run started from a Jahn–Teller distortion that alternates from ion to ion. So r²SCAN+U could have missed a gap that needs such a distortion, or an order of the orbitals or charges.", "Occupations of the d shells' natural orbitals, out of 1 for each spin, with U = 2.5 eV on Fe and 1.4 eV on Ti: Fe, majority 1.00 × 3, 0.88, 0.87 and minority 0.30, 0.28, 0.16 × 3; Ti, majority 0.30, 0.29, 0.18 × 3 and minority 0.30, 0.28, 0.18 × 3.", "The electrons with a U may settle in several states, and this is the lowest that a search found in this cell.", "The crystal comes out as a metal with its U, which suits insulators: a U favours moments, and an order of charges or orbitals that would open a gap can be missed."]}, "run_times": {"relaxation_and_ground_state": ["r²SCAN+U single point, 29 runs (spin-polarised): from 6 s (15 atoms, 32 k-points, light settings) to 3.5 min (30 atoms, 512 k-points) on 4 vCPUs, summing to 21 min.", "r²SCAN+U single point (60 atoms, 256 k-points, spin-polarised): 2.6 min on 16 vCPUs (AMD EPYC).", "r²SCAN+U search for the lowest filling of the orbitals, 2 runs (15 atoms, 16 k-points, spin-polarised, light settings): 6 to 9 s each on 4 vCPUs.", "r²SCAN+U relaxation (15 atoms, 256 k-points, spin-polarised, 5 steps): 31 s on 4 vCPUs (Intel Xeon 6975P-C).", "r²SCAN+U relaxation, 2 runs (60 atoms, spin-polarised, 5 steps): 75 s (60 k-points) and 5.0 min (256 k-points) on 16 vCPUs.", "r²SCAN+U single point (15 atoms, 128 k-points, light settings): 17 s on 4 vCPUs (Intel Xeon Platinum 8488C).", "r²SCAN+U single point with band energies, 2 runs (15 atoms, 1,024 k-points, spin-polarised): 1.8 min (bands at 13 k-points) and 2.5 min (bands at 126 k-points) on 4 vCPUs (Intel Xeon).", "Together these used 4.1 vCPU-hours."]}}